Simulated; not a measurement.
{"formula": "KTaTeO6", "space_group": "P-31c", "property": "band gap", "method": {"name": "HSE06, without phonons or spin–orbit coupling, but for the values that name the coupling", "program": "dft"}, "notes": ["The change that spin–orbit coupling makes to the gap is from HSE06 made self-consistent with it."], "structure": {"cell": {"a": 5.299, "c": 11.757}, "sites": [["K", "2b", 0, 0, 0], ["Ta", "2c", "1/3", "2/3", 0.25], ["Te", "2d", "2/3", "1/3", 0.25], ["O", "12i", 0.0088, 0.395, 0.6573]], "relaxed_in": "r²SCAN", "starting_structure": "a calculated one from the Alexandria database"}, "values": {"band_gap_eV": 4.13, "gap_type": "indirect", "valence_top_at": "M", "conduction_bottom_at": "Γ", "least_direct_gap_eV": 4.23, "least_direct_gap_at": "Γ", "band_gap_with_spin_orbit_eV": 4.13, "least_direct_gap_with_spin_orbit_eV": 4.22}, "ground_state": {"method": "r²SCAN", "program": "dft", "energy_above_hull_meV_per_atom": 62, "band_gap_eV": 3.03, "band_gap_with_spin_orbit_eV": 3.03, "magnetic_order": "none"}, "notes_on_the_results": {"notes": ["The remaining notes are on the crystal's structure and ground state.", "The crystal lies 62 meV per atom above another structure of this formula, one built by analogy with a form of KTaWO₆, in space group Ima2."], "on_the_method": {"known_error": "In our tests on 35 oxides of early transition metals to which it gave over 4 eV, HSE06's gap was always wider than the measured one, mostly an edge of absorption, by 1.0 eV on average."}}, "run_times": {"this_property": ["HSE06 single point (18 atoms, 32 k-points): 13 s on 16 vCPUs (AMD EPYC).", "HSE06+SOC single point (18 atoms, 32 k-points): 1.9 min on 16 vCPUs (Intel Xeon).", "Together these used 34 vCPU-minutes."]}}